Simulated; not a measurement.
{"material": "amorphous Ga₂₀Ge₁₈S₅₀Se₁₂", "nominal_atomic_percent": {"Ga": 20.0, "Ge": 18.0, "S": 50.0, "Se": 12.0}, "how_its_cells_were_made": "A learned potential (a NEP) cooled 6 melts of about 100 atoms (starting temperature 1200 K) at 0.7 K/ps, under 0.3 GPa, and another, PET-MAD, annealed them. VASP, in r²SCAN+rVV10 without spin, then relaxed each glass's atoms and volume at 0 K. The melts were cooled under a load, which was chosen to bring six trial glasses near their measured densities. So fast a quench leaves more disorder than a real glass has, and the composition may really crystallise or unmix.", "cells": 6, "density": {"method": "The volume that VASP's r²SCAN+rVV10 gave after the learned potential's quench.", "known_error": "It was about 4% under the measured density in 32 chalcogenide glasses and films.", "g_per_cm3": 3.43}, "thermal_conductivity": {"method": "Calculated by the harmonic theory of Allen and Feldman, in r²SCAN+rVV10 without spin, by our plane-wave PAW DFT code. That relaxed each cell's atoms again at its volume, to 0.003 eV/Å, and found its force constants by perturbation theory, at 420 eV and Γ. They were interpolated to 4×4×4 wavevectors, with the long-ranged forces of the Born charges. A mode's diffusivity sums its couplings to the others by the heat flux, and we gave that sum's delta function a Gaussian's standard deviation of 0.57 to 0.61 meV, which is four spacings of the lower half of the modes. The modes have Bose–Einstein statistics, and the structure is frozen at every temperature. Anharmonicity, the long free paths of sound waves, any electrons' heat and a film's interfaces are left out.", "known_error": "It usually reads low, and it failed its check on changes. For about 35 chalcogenide glasses and films at room temperature, it gave a median of about 0.75 of the measured value, and 0.6 to 1.15 for eight in ten. Most bulk selenides read about 0.7, as did Ge₂Sb₂Te₅, the best-measured film, while one laboratory's films and two Te-rich glasses mostly read high. It followed the changes among bulk Ge–Ga–Se glasses, but among like tellurides it did worse than assuming none. Other temperatures are unchecked, and many such glasses soften or crystallise below 600 K.", "numerical_tests": "In tests on about ten chalcogenide cells, another k-point moved the value at 300 K by up to 4%, and the recommended 500 eV by about 1% at most. Leaving out the Born charges' forces lowered it by 2 to 6%. VASP's force constants, with our own sum, gave 7% more in one cell. Twice the atoms moved GeSe₂'s by −1 ± 3%.", "cautions": ["Some of these results are doubtful; see the notes after them."], "at_300_k_w_per_m_k": 0.238, "its_standard_error_over_the_cells": 0.006, "by_cell_at_300_k_w_per_m_k": {"1": 0.225, "2": 0.237, "3": 0.261, "4": 0.221, "5": 0.239, "6": 0.246}, "thermal_diffusivity_at_300_k_mm2_per_s": 0.162, "by_temperature_w_per_m_k": {"100 K": 0.191, "150 K": 0.214, "200 K": 0.227, "250 K": 0.234, "300 K": 0.238, "400 K": 0.243, "500 K": 0.245, "600 K": 0.246}, "notes_on_the_results": {"cautions": ["In cell 4, some interpolated modes away from Γ are imaginary, and are left out."]}}, "minimum_thermal_conductivity": {"method": "Cahill and Pohl's formula, for comparison, with the speeds of sound from Voigt's averages of VASP's r²SCAN+rVV10 elastic constants. For those a learned potential proposed how the ions follow a strain.", "known_error": "It reads high. For about 35 chalcogenides, the value at 300 K was a median 1.3 times the measured one, and 1.1 to 2.1 for eight in ten. Such cells' Young's moduli average about 14% under the measured ones, so the speeds are probably a little low.", "longitudinal_and_transverse_speeds_km_per_s": [3.18, 1.8], "at_300_k_w_per_m_k": 0.42, "at_high_temperature_w_per_m_k": 0.44}, "thermodynamics": {"method": "Our harmonic sums over the same r²SCAN+rVV10 modes of our DFT code, at constant volume.", "known_error": "They weren't checked against measurements. They leave out anharmonicity, expansion, the glass transition and the configurational entropy.", "heat_capacity_j_per_g_k": {"100 K": 0.256, "150 K": 0.335, "200 K": 0.382, "250 K": 0.41, "300 K": 0.427, "400 K": 0.447, "500 K": 0.456, "600 K": 0.462}, "vibrational_entropy_at_300_k_j_per_k_and_mole_of_atoms": 31.9, "zero_point_energy_mev_per_atom": 38.9}, "vibrations": {"method": "Our sums over the same harmonic r²SCAN+rVV10 modes and Allen–Feldman diffusivities of our DFT code, with the cells pooled. A participation ratio is 1 where all atoms share a mode's energy equally.", "known_error": "They weren't checked against measurements. In four cells of various glasses, VASP's wavenumbers agreed within about 5 cm⁻¹ (root mean square). So small a cell describes the lowest band poorly, and overstates a localised mode's participation ratio.", "columns": ["per cent of the modes", "their mean diffusivity in mm²/s", "per cent of the conductivity at 300 K", "their mean participation ratio at Γ", "per cent of the infrared intensity at Γ, by the Born charges of every cell"], "by_wavenumber_per_cm": {"0 to 50": [6.7, 0.527, 24.2, 0.36, 0.5], "50 to 100": [18.9, 0.273, 35.0, 0.43, 2.8], "100 to 150": [17.5, 0.177, 20.6, 0.4, 5.8], "150 to 200": [9.8, 0.095, 6.0, 0.28, 6.1], "200 to 250": [7.6, 0.037, 1.8, 0.13, 9.2], "250 to 300": [8.9, 0.045, 2.4, 0.14, 16.1], "300 to 350": [11.3, 0.064, 4.0, 0.16, 24.6], "350 to 400": [11.9, 0.071, 4.5, 0.17, 23.4], "400 to 450": [7.0, 0.042, 1.5, 0.09, 11.0], "450 to 500": [0.3, 0.009, 0.0, 0.04, 0.4]}}, "dielectric_response": {"method": "Perturbation theory in r²SCAN+rVV10 by our DFT code, on one shifted k-point, with the ions' part from the harmonic modes at Γ. One soft mode can dominate that part in a cell, so these are medians over every cell.", "known_error": "These weren't checked against measurements, and defect levels in a quenched cell's gap can inflate them. In 99 chalcogenide cells the electronic constant was a median 6% above that of a method in VASP, and the static one 9%.", "electronic_dielectric_constant": 5.54, "static_dielectric_constant": 9.97, "mean_born_charges_e": {"Ga": 2.46, "Ge": 2.55, "S": -1.58, "Se": -1.35}}, "run_times": ["r²SCAN+rVV10 relaxation, perturbation theory with a field and Allen–Feldman sums in our DFT code, 6 runs (100 atoms): 1,406 to 2,192 s each on 16 vCPUs (AMD EPYC)."]}